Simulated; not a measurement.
{"what": "Modifying a surface, as before an etch: added Cl, on bare 4H-SiC(11-20)", "coverage": "4 Cl atoms in the cell, which is 3.7 per nm², or 2 for each (1×1) cell of the unreconstructed face", "series": "The coverage changes, through 2, 4, 8, 12, 16 and 20 in the cell.", "method": "Plane-wave PAW DFT in our DFT code, with a smooth cutoff centred on 570 eV, a Γ-centred 3×3 mesh, a dipole correction, and Gaussian smearing of 0.02 eV, extrapolated to zero. Slabs and gases were relaxed in r²SCAN+rVV10. RPBE, rev-vdW-DF2 and HSE06 are single points on the r²SCAN+rVV10 structures and lattice, and of those only rev-vdW-DF2 has dispersion. The cell keeps the untreated lattice, so a modified layer can be strained. Energies have no zero-point, thermal or spin–orbit terms, and none is a barrier. Each slab's energy had a search for lower electronic states, spin-polarised ones included (a lighter one in HSE06). Each gas is the lowest of a few shapes, in each functional's own lowest spin, which needn't be the measured ground state.", "starting_surface": "C₅₆Si₅₆, over 107.2 Å². The slab was cut from the bulk crystal, with 7 atomic layers and a bare, relaxed back. The lowest 3 are held. The best arrangements from annealing with the learned potential PET-MAD-S were at most 0.01 eV lower in DFT.", "search": "Basin hopping with short anneals, on the learned potentials PET-MAD-XS and PET-MAD-S (1.6), which have no spin, tried 5,687 structures, with the added atoms on the surface, in its bonds and beneath it. The lowest structures with other added elements were also tried here, first on a learned potential. The surface's own atoms could move, but none was added or lost. A structure didn't count if a molecule had come off, if two like added atoms had bonded, if one lay among the held atoms, or if it stood over 6 Å above the starting top. DFT calculated 16 of them and relaxed 11, with PET-MAD-S choosing the optimiser's steps. DFT ranked them without spin, apart from the few that had a search for lower states, and then tried 8 of the others again with spin. The lowest in this cell needn't be the real surface's form, nor one that it can reach.", "known_errors": "This kind's check against measurements passed for structures, and missed for energies and levels. In r²SCAN+rVV10, 25 bond lengths of adatoms on metals, Si and Ge were off by a mean 1.3% (0.03 Å), and the commonest site was right in all 30 layers, though for I on Ni(100) the lowest structure was a rebuilt one, and not the measured overlayer. It overbound H, O, Cl and I on metals by a mean 12% of the bond to the free atom (0.41 eV in 14 cases, against a mark of 8%), and by 28% in the four with a halogen. On those 14, rev-vdW-DF2 erred by 12% and RPBE by 5%. They take the lowest calculated coverage, which can be below the measured one. In r²SCAN+rVV10, eight changes of a work function, ionisation energy or electron affinity were off by a mean 38% (0.51 eV, against a mark of 25%), and 11 of 12 measured signs were right. The largest error was 87% (2.6 eV), for O on diamond, where the search found a rebuilt layer that the real surface needn't have. No binding energy was checked on a semiconductor. Against nine measured enthalpies of reactions among main-group gases, the bare electronic energies were off by a mean 2% (0.16 eV) in r²SCAN+rVV10, 8% in RPBE, 5% in rev-vdW-DF2 and 2% in HSE06. Against four of tungsten's fluorides, which also lack spin–orbit coupling, r²SCAN+rVV10 overbound by a mean 7% (0.9 eV). Removal energies haven't been checked against measurements, and aren't etch rates. They can jump by several eV between coverages, with how well the hole heals. Of about 1,600 whose remaining atoms another calculation also reached, a fifth were over 10% lower with the rest in its lowest known form. RPBE's removal energies can be far below the others'. In one test each on Si, TiN and HfO₂, relaxing the slabs in RPBE at its own volume raised them by 1, 5 and 19% (up to 0.65 eV), which closed under a fifth of that difference. A second search, twice as hard and from another seed, ended over 0.05 eV a cell above or below the first in 3 of 78 plain overlayers, and in 33 of 76 rebuilt layers. Those 33 differed by a median 3% of the mean reaction energy (0.04 eV), and four by over 10%. On the same structures and one k-point, VASP differed from our DFT code by a mean 0.7% in both 173 reaction energies (0.01 eV) and 100 removal energies (0.03 eV).", "lowest_structure_in_r²SCAN+rVV10": "The added atoms lie on the surface, and break none of its back bonds.", "reaction_energies_eV (negative is downhill)": [{"reaction": "1/2 Cl₂(g) → Cl(surface)", "mean_from_the_starting_surface": {"r²SCAN+rVV10": -2.45, "RPBE": -1.82, "rev-vdW-DF2": -2.16, "HSE06": -2.11}, "methods_on_its_sign": "they agree", "mean_from_2_to_4_in_the_cell": {"r²SCAN+rVV10": -2.44, "RPBE": -1.79, "rev-vdW-DF2": -2.14, "HSE06": -2.09}}, {"reaction": "Cl(g) → Cl(surface)", "mean_from_the_starting_surface": {"r²SCAN+rVV10": -3.76, "RPBE": -3.11, "rev-vdW-DF2": -3.57, "HSE06": -3.41}, "methods_on_its_sign": "they agree"}, {"reaction": "HCl(g) → Cl(surface) + 1/2 H₂(g)", "mean_from_the_starting_surface": {"r²SCAN+rVV10": -1.49, "RPBE": -0.91, "rev-vdW-DF2": -1.29, "HSE06": -1.13}, "methods_on_its_sign": "they agree"}], "taking_off_an_atom": {"about": "The energy to take one atom of the surface into the gas, alone or with ligands from within 5 Å. PET-MAD-S ranked up to 12 unlike atoms that have enough within that reach, mostly with only their own and the nearest others, and DFT relaxed what the easiest of those left behind. That had no further search, so each value is an upper bound on its reaction's energy in this cell. A lone atom was taken from a modified site. Bonds and moves are net changes, since a like atom can drop into the hole. Only these products were tried.", "from_this_surface": [{"leaves_as": "SiCl(g)", "its_unpaired_electrons_in_r²SCAN+rVV10": 1, "energy_eV": {"r²SCAN+rVV10": 5.18, "RPBE": 3.27, "rev-vdW-DF2": 4.16, "HSE06": 4.5}, "methods_on_the_sign": "they agree", "bonds_cut": {"C–Si": 3, "Si–Cl": 1}, "net_bonds_gained_by_the_rest": {"Si–Si": 1, "C–C": 2, "C–Si": -2}, "its_ligands": "It had none of its 1 ligand, and took 1 from other atoms.", "atoms_tried": 3, "largest_move_of_the_rest_Å": 2.29}], "from_the_starting_surface": [{"leaves_as": "Si(g)", "its_unpaired_electrons_in_r²SCAN+rVV10": 2, "energy_eV": {"r²SCAN+rVV10": 7.31, "RPBE": 6.17, "rev-vdW-DF2": 6.78, "HSE06": 7.17}, "methods_on_the_sign": "they agree", "bonds_cut": {"C–Si": 3}, "net_bonds_gained_by_the_rest": {"C–C": 2, "C–Si": -2}, "atoms_tried": 3, "largest_move_of_the_rest_Å": 2.42, "with_the_rest_in_its_lowest_known_form": {"about": "Another calculation reached a lower structure of the remaining atoms, by taking SiS off the surface with added S (1 in the cell). Getting there from this one may take several hops, which weren't calculated.", "energy_eV": {"r²SCAN+rVV10": 7.08, "RPBE": 5.91, "rev-vdW-DF2": 6.54, "HSE06": 6.98}}}]}, "the_modified_layer": {"about": "All in r²SCAN+rVV10, as means over each group. For the surface's own atoms, two numbers are the values before and after the modification. Bonds are judged by distance. A back bond joins two of the starting surface's atoms, other than H and terminal groups, and counts as broken once it's 25% longer or another atom has gone into it. ICOHP (more negative for a stronger covalent bond, and not a bond energy) and the bond order ICOBI come from our DFT code's own, still provisional projection, and compare only between bonds of the same elements. Bader's charges are left out where their basins are in doubt. Löwdin's depend on the projection, and show only trends.", "added_atoms": [{"atoms": "4 Cl, bonded to 1 Si", "height_over_those_Å": 1.77, "Bader_charge_e": -0.78, "Löwdin_charge_e": -0.22, "Cl–Si": {"length_Å": 2.06, "ICOHP_eV": -7.56, "ICOBI": 0.87}}], "lowest_and_highest_added_atom_over_the_starting_top_Å": [1.79, 1.79], "mean_distance_to_the_nearest_like_added_atom_Å": {"Cl": 5.29}, "the_surface's_atoms": [{"atoms": "4 Si, bonded to 1 Cl of the added atoms", "rise_Å": 0.26, "Bader_charge_e": [2.76, 2.96], "change_of_Löwdin_charge_e": -0.04, "size_of_the_Hirshfeld_moment_μB": [0, 0.06], "back_bonds_an_atom": {"before": 3.0, "kept": 3.0}, "kept_back_bonds": {"to": "C", "length_Å": [1.796, 1.849], "ICOHP_eV": [-8.46, -7.48], "ICOBI": [1.013, 0.834]}}], "broken_back_bonds_in_the_cell": 0, "the_cell's_net_and_summed_absolute_moments_μB": {"after": [4.0, 4.0]}}, "levels_eV": {"about": "The edges are the highest filled and lowest empty levels on the mesh, from the vacuum over the top face. The whole slab's are often states of its untreated back, so the upper half's take only levels with a third or more of their weight above about the starting slab's middle, and can jump by 1 eV or more as a level crosses that share. They are a thin slab's, which may be surface states, and aren't the bulk's ionisation energy or electron affinity.", "edges": {"r²SCAN+rVV10": {"before": {"whole_slab": [-5.64, -4.63], "upper_half": [-5.64, -4.63]}, "after": {"whole_slab": [-6.18, -5.24], "upper_half": [-6.18, -5.24]}}, "HSE06": {"before": {"whole_slab": [-5.95, -4.39], "upper_half": [-5.95, -4.39]}, "after": {"whole_slab": [-6.51, -4.99], "upper_half": [-6.56, -4.99]}}}, "rise_of_the_vacuum_level_over_the_held_atoms'_potential": {"r²SCAN+rVV10": 0.45, "RPBE": 0.56, "rev-vdW-DF2": 0.52, "HSE06": 0.47}}, "other_structures": {"others_that_r²SCAN+rVV10_relaxed_to_within_0.01_to_0.2_eV_a_cell": 0, "some_with_other_sites_or_bonds (which needn't be the next lowest)": [{"r²SCAN+rVV10_energy_above_this_one_eV_a_cell": 0.6, "added_atoms": "3 Cl bonded to 1 Si; 1 Cl bonded to 1 C. Broken bonds of the surface's own: 0."}, {"r²SCAN+rVV10_energy_above_this_one_eV_a_cell": 0.68, "added_atoms": "2 Cl bonded to 1 C; 2 Cl bonded to 1 Si. Broken bonds of the surface's own: 0."}, {"r²SCAN+rVV10_energy_above_this_one_eV_a_cell": 1.32, "added_atoms": "4 Cl bonded to 1 Si. Broken bonds of the surface's own: 1. New ones: 1."}]}, "structure": {"about": "Relaxed in r²SCAN+rVV10, in Cartesian Å, and without its 64 deepest atoms.", "cell": [[10.652, 0.0, 0.0], [0.0, 10.068, 0.0], [0.0, 0.0, 29.0]], "added": ["Cl 4.51 5.68 13.08", "Cl 9.84 5.68 13.08", "Cl 0.82 0.64 13.08", "Cl 6.14 0.64 13.08"], "others": ["Si 5.38 5.07 11.31", "Si 0.05 5.07 11.31", "Si 5.28 0.04 11.31", "Si 10.61 0.04 11.31", "C 7.05 5.71 11.16", "C 1.72 5.71 11.16", "C 3.61 0.68 11.16", "C 8.93 0.68 11.16", "C 0.09 8.28 11.15", "C 5.41 8.28 11.15", "C 5.25 3.25 11.15", "C 10.57 3.25 11.15", "Si 7.00 7.43 11.05", "Si 1.68 7.43 11.05", "Si 3.65 2.40 11.05", "Si 8.98 2.40 11.05", "C 4.43 5.66 9.76", "C 9.76 5.66 9.76", "C 6.22 0.63 9.76", "C 0.90 0.63 9.76", "Si 2.67 0.02 9.75", "Si 2.67 5.05 9.75", "Si 7.99 5.05 9.75", "Si 7.99 0.02 9.75", "Si 4.44 7.54 9.73", "Si 9.77 7.54 9.73", "Si 6.22 2.51 9.73", "Si 0.89 2.51 9.73", "C 2.69 8.20 9.72", "C 8.02 8.20 9.72", "C 2.64 3.17 9.72", "C 7.96 3.17 9.72", "Si 10.65 10.07 8.20", "Si 5.32 10.07 8.20", "Si 0.01 5.03 8.20", "Si 5.34 5.03 8.20", "C 0.01 8.17 8.18", "C 5.34 8.17 8.18", "C 10.65 3.14 8.18", "C 5.32 3.14 8.18", "C 1.79 5.65 8.17", "C 7.11 5.65 8.17", "C 3.54 0.61 8.17", "C 8.87 0.61 8.17", "Si 1.78 7.53 8.17", "Si 7.11 7.53 8.17", "Si 3.55 2.50 8.17", "Si 8.88 2.50 8.17"]}, "run_times": ["r²SCAN+rVV10 relaxation of the starting surface in our DFT code, with other functionals' single points (112 atoms): 855 s on 16 vCPUs (Intel Xeon).", "r²SCAN+rVV10 relaxations of a gas in our DFT code, with other functionals' single points, 6 runs (1 to 2 atoms): 29 to 470 s each on 8 vCPUs (AMD EPYC).", "relaxations with the treatment undone, on the learned potential PET-MAD-S (1.6): 34 s on 16 vCPUs (AMD EPYC 9755).", "r²SCAN+rVV10 relaxations of the surfaces that products leave behind, in our DFT code, with other functionals' single points, 3 runs (111 to 114 atoms): 3,970 to 4,986 s each on 16 vCPUs (Intel Xeon).", "HSE06 single points in our DFT code, from r²SCAN+rVV10's states, 3 runs (112 to 114 atoms): 43 to 71 s each on one H100.", "basin hopping on the learned potentials PET-MAD-XS and PET-MAD-S (1.6), 2 runs (116 atoms): 1,542 to 1,576 s each on 16 vCPUs (AMD EPYC).", "r²SCAN+rVV10 relaxations of a coverage's candidates in our DFT code, with other functionals' single points, 2 runs (116 atoms): 6,104 to 15,318 s each on 16 vCPUs (AMD EPYC, Intel Xeon 6975P-C).", "relaxations with a learned potential, and not DFT, 3 runs (116 atoms): 1 s each on one shared H100."]}